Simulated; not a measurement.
{"formula": "HgCdTeSe", "space_group": "R3m", "property": "surface energy and work function", "of": {"face": "(0 0 0 1)", "terminations": ["Te, with Hg at 1.04 Å beneath it as cut", "Cd, with Se at 0.74 Å beneath it as cut"]}, "method": {"name": "r²SCAN+rVV10 on a slab", "program": "dft", "known_error": "In our r²SCAN tests, work functions were 0.2 eV too low on average and up to 0.7 (37 faces of 16 crystals), and five elements' mean surface energies within 21% of measurement; compounds' are untested."}, "notes": ["The surface stress is rough: in our test on one face of a metal, it went from 0.8 to 1.9 N/m with the mesh and the thickness.", "The cut breaks 5.8 Cd–Te (2.83 Å) bonds per nm², for the two new faces together.", "The slab's two sides differ, so its energy and stress are their means, and any pair of numbers is in the order of the terminations.", "The slab is bare and stoichiometric. A learned potential (PET-OMat) chose its cut and starting positions, from which r²SCAN+rVV10 relaxed it, with its middle held. A reconstruction may have been missed, and no other thickness was tried.", "The values leave out spin–orbit coupling."], "caution": "The crystal's structure or ground state is in some doubt; see the notes after the results.", "structure": {"cell": {"a": 4.474, "c": 21.856}, "sites": [["Hg", "3a", 0, 0, 0], ["Cd", "3a", 0, 0, 0.4892], ["Te", "3a", 0, 0, 0.6189], ["Se", "3a", 0, 0, 0.122]], "relaxed_in": "r²SCAN+rVV10", "starting_structure": "a calculated one from the Alexandria database", "slab": {"atoms": 8, "thickness_A": 14.6, "surface_cell": {"a": 4.47, "b": 4.47, "gamma": 120.0}}}, "values": {"mean_surface_energy_J_per_m2": 0.63, "work_function_eV": [5.78, 3.38], "mean_tensile_surface_stress_averaged_over_directions_N_per_m": 0.0, "outer_atoms_move_out_from_slab_middle_A": [{"Te": 0.09}, {"Cd": -0.94}]}, "ground_state": {"method": "r²SCAN+rVV10", "program": "dft", "energy_above_hull_meV_per_atom": 41, "magnetic_order": "none"}, "notes_on_the_results": {"notes": ["Another cut of this face gives 0.7 J/m², as the mean of its two sides.", "The remaining notes are on the crystal's structure and ground state.", "The ground state's bands, in r²SCAN+rVV10, touch or overlap only slightly, and that functional can close a real gap."]}, "run_times": {"this_property": ["The learned potential PET-OMat, first guess at the structure, which DFT may not use (4 atoms): 8 s on 4 vCPUs (Intel Xeon).", "The learned potential PET-OMat, screening and relaxations of candidate slabs, 3 runs (at most 112 atoms): from 29 s (1 face) to 3.5 min (12 faces) on 16 vCPUs (AMD EPYC), summing to 4.6 min.", "r²SCAN+rVV10 relaxation in a fixed cell, 5 runs (cell with vacuum): from 21 s (8 atoms, 81 k-points, 8 steps) to 2.1 min (32 atoms, 25 k-points, 6 steps) on 16 vCPUs (AMD EPYC), summing to 6.7 min.", "r²SCAN+rVV10 single point, 6 runs: from 44 s (16 atoms, 91 k-points, cell with vacuum) to 1.8 min (32 atoms, 49 k-points, cell with vacuum) on 16 vCPUs (AMD EPYC), summing to 7.0 min.", "r²SCAN+rVV10 single point, 4 runs: from 26 s (8 atoms, 169 k-points, cell with vacuum) to 2.1 min (4 atoms, 1,547 k-points) on 4 vCPUs (AMD EPYC), summing to 5.7 min.", "r²SCAN+rVV10 single point with band energies (28 atoms, 49 k-points, bands at 20 k-points, cell with vacuum): 2.0 min on 16 vCPUs (AMD EPYC).", "Together these used 5.8 vCPU-hours.", "These runs were for 5 cuts of its faces together."]}}